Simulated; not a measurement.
{"molecule": "Ni(CO)2(PMe3)", "what": "The cross section and rate for the ionisation of dicarbonyl(trimethylphosphine)nickel by electrons, with its polarisability, in the gas", "formula": "C5H9NiO2P", "ligands": {"CO": "carbonyl", "PMe3": "trimethylphosphine"}, "about": "Each species is calculated as one molecule in vacuum, in its lowest form found. Molecules are chosen to fill series, and some have never been made.", "series": ["The ions of M(CO)2(PMe3), in the gas", "The ions of Ni(CO)2L (L neutral), in the gas", "The ions of Ni(CO)ₙ(PMe3), in the gas"], "method": {"structure": "The lowest form found of the neutral, a singlet, from starts that the learned potential OrbMol-v2 proposed. It was relaxed in ωB97X-D3(BJ), in PySCF.", "cross_section": "The binary-encounter-Bethe (BEB) model of Kim and Rudd (Phys. Rev. A 50, 3954), a formula with no fitted constant, on the binding and kinetic energies of Hartree–Fock orbitals from PySCF 2.15.1. Those are in def2-TZVP. The level with the largest share (64%) of the orbital that ωB97X-D3(BJ)'s ion lacks is moved to ωB97M-V's vertical ionisation energy, as is any that lies above that, and the others keep Hartree–Fock's energies, which are often too deep. The rates depend strongly on those levels, so they're rougher than the peak. It's the total over all the ions that a collision gives, but leaves out excitation followed by autoionisation. Orbitals of like energies are listed together. Atoms beyond Ne have that basis uncontracted, and SBKJC core potentials, after Huo and Kim (Chem. Phys. Lett. 319, 576). Ionisation from those cores is left out.", "on_G₀W₀'s_levels": "The same sum, on ωB97X-D3(BJ)'s orbitals in that basis, with their binding energies from PySCF's G₀W₀ (density-fitted, by analytic continuation), and with no level moved. Each estimates a band of the photoelectron spectrum, without spin–orbit coupling, though beyond about 20 eV a real band often breaks up into satellites. Levels that DFT puts deeper than 40 eV only keep DFT's energies, and are marked so. A level's make-up is Löwdin's, in the free atoms' orbitals.", "dipole_and_polarisability": "ωB97M-V without its VV10 term, in PySCF, with all electrons in x2c-TZVPPall and diffuse functions. The polarisability is the electronic part alone, from the dipole in small static fields."}, "checks_against_measurements": ["On 1 measured peak cross section of a transition metal's compound, BEB on Hartree–Fock's levels is off by 0.30 Å² (2.0%), but that is too few to judge. BEB on G₀W₀'s levels is off by 9.7%.", "The rates, and the cross sections away from the peak, aren't checked.", "On 23 measured first photoelectron bands of transition metals' compounds (mostly closed shells), G₀W₀ is off by a mean of 0.25 eV (2.6%) and at most 0.7 eV, which passes the limit of 5% that was set beforehand. Their deeper levels aren't checked.", "On 16 measured polarisabilities (of hydrides, halides, three metallocenes and OsO4), ωB97M-V is off by a mean of 0.31 Å³ (3.6%), which passes the limit of 6% that was set beforehand, as do its trends. It had no case like this one, so this counts as unchecked."], "doubts": ["Some of these results are doubtful; see the notes after them."], "vertical_ionisation_energy_eV": {"ωB97M-V": 7.08, "PBE0-D3(BJ)": 7.15, "r²SCAN-D4": 7.56, "B2GP-PLYP-D3(BJ)": 8.83}, "Hartree–Fock_orbitals_[binding_eV,kinetic_eV,electrons]": [[7.8, 116.7, 2], [9.6, 165.1, 2], [10.4, 160.7, 2, "moved to the ionisation energy"], [11.2, 210.1, 4], [11.6, 108.5, 2], [13.1, 30.8, 2], [13.2, 35.4, 2], [15.0, 27.5, 2], [15.5, 26.8, 4], [16.3, 27.3, 2], [16.3, 34.8, 2], [16.4, 55.7, 6], [16.7, 32.0, 2], [16.7, 56.7, 2], [16.8, 50.4, 2], [17.4, 52.5, 2], [20.1, 24.0, 2], [21.2, 68.8, 4], [25.9, 33.6, 4], [28.5, 24.9, 2], [40.2, 77.4, 4], [84.2, 125.6, 6], [130.1, 66.2, 2], [307.0, 436.0, 10], [561.2, 794.4, 4]], "BEB_cross_section_Å²": {"8 eV": 0.0905, "10 eV": 0.455, "12 eV": 0.919, "15 eV": 1.98, "20 eV": 5.39, "30 eV": 11.6, "50 eV": 17.6, "70 eV": 19.5, "100 eV": 19.8, "200 eV": 17.0, "500 eV": 10.7, "1000 eV": 6.75}, "its_peak": {"eV": 90, "Å²": 19.9}, "BEB_rate_coefficient_for_Maxwellian_electrons_m³_per_s": {"kT = 2 eV": {"value": 5.8e-16, "with_the_methods'_highest_and_lowest_ionisation_energies": [3.1e-16, 5.8e-16]}, "kT = 3 eV": {"value": 3.6e-15, "with_the_methods'_highest_and_lowest_ionisation_energies": [2.6e-15, 3.6e-15]}, "kT = 5 eV": {"value": 2.1e-14, "with_the_methods'_highest_and_lowest_ionisation_energies": [1.8e-14, 2.1e-14]}, "kT = 10 eV": {"value": 1.2e-13, "with_the_methods'_highest_and_lowest_ionisation_energies": [1.1e-13, 1.2e-13]}}, "on_G₀W₀'s_levels": {"G₀W₀_levels_[binding_eV,kinetic_eV,electrons,make-up]": [[7.3, 122.1, 2, "43% Ni 3d"], [7.3, 165.9, 2, "66% Ni 3d"], [7.3, 207.1, 2, "87% Ni 3d"], [7.5, 213.2, 2, "92% Ni 3d"], [7.8, 204.3, 2, "88% Ni 3d"], [10.3, 81.9, 2, "36% P 3p, 32% Ni 3d"], [12.2, 31.1, 4, "59% C 2p, 20% P 3p"], [14.0, 69.3, 2, "33% C 2s, 28% C 2p"], [14.1, 28.2, 2, "59% C 2p, 39% H 1s"], [14.5, 28.6, 4, "58% C 2p, 35% H 1s"], [15.1, 43.4, 2, "41% O 2p, 41% C 2p"], [15.1, 54.3, 4, "66% O 2p, 30% C 2p"], [15.2, 26.5, 2, "57% C 2p, 28% H 1s"], [15.2, 44.4, 4, "41% C 2p, 28% O 2p"], [15.2, 48.9, 2, "51% O 2p, 35% C 2p"], [15.6, 36.4, 2, "42% C 2p"], [18.2, 44.4, 2, "24% C 2p, 22% O 2p"], [18.2, 71.6, 2, "55% O 2p, 20% C 2s"], [18.4, 45.6, 2, "22% O 2p, 20% C 2p"], [22.8, 34.4, 4, "52% C 2s, 36% H 1s"], [24.6, 24.4, 2, "41% C 2s, 24% H 1s"], [34.0, 78.6, 4, "58% O 2s"], [72.4, 125.4, 6, "99% Ni 3p", "DFT's"], [113.3, 66.0, 2, "97% Ni 3s", "DFT's"], [280.8, 435.5, 10, "99% C 1s", "DFT's"], [524.6, 793.7, 4, "100% O 1s", "DFT's"]], "BEB_cross_section_Å²": {"8 eV": 0.201, "10 eV": 0.914, "12 eV": 1.69, "15 eV": 3.31, "20 eV": 8.05, "30 eV": 15.3, "50 eV": 21.7, "70 eV": 23.6, "100 eV": 23.7, "200 eV": 20.0, "500 eV": 12.6, "1000 eV": 7.86}, "its_peak": {"eV": 85, "Å²": 23.8}, "BEB_rate_coefficient_for_Maxwellian_electrons_m³_per_s": {"kT = 2 eV": 1.1e-15, "kT = 3 eV": 6e-15, "kT = 5 eV": 3.2e-14, "kT = 10 eV": 1.6e-13}, "agreement": "Its first level, at 7.25 eV, is 2% above ωB97M-V's vertical ionisation energy without its spin–orbit shift. Its peak is 20% above that on Hartree–Fock's levels, and its rate at kT = 3 eV is 68% above theirs."}, "in_ωB97M-V": {"dipole_moment_D": 4.39, "mean_polarisability_Å³": 18.6}, "atoms_in_ωB97X-D3(BJ)_Å": "Ni 0.000 0.000 0.000; C -0.597 -0.321 -1.651; O -0.976 -0.527 -2.712; C 0.133 1.624 0.726; O 0.227 2.667 1.190; C 2.507 -1.880 1.158; P 0.692 -1.690 1.206; C 0.127 -3.372 0.776; C 0.363 -1.642 3.001; H 2.840 -2.731 1.773; H 2.831 -2.036 0.119; H 2.979 -0.958 1.528; H 0.392 -3.583 -0.271; H 0.575 -4.138 1.428; H -0.968 -3.420 0.862; H 0.791 -0.719 3.420; H -0.723 -1.619 3.172; H 0.792 -2.513 3.520", "notes_on_the_results": {"doubts": ["The double hybrid lies 1.27 eV outside the other functionals' range for the vertical ionisation energy. Either side may be wrong, as where one determinant describes a species badly."]}, "run_times": ["ωB97X-D3(BJ) relaxations of a neutral species, with its vibrations, and its single points in four functionals and with spin–orbit coupling, and its ions at that structure, its Hartree–Fock orbitals and its dipole in small fields, in PySCF (18 atoms): 1,074 s on 8 vCPUs (AMD EPYC).", "ωB97X-D3(BJ) single points of a neutral and its cation, with the neutral's Hartree–Fock orbitals and G0W0 levels, in PySCF (18 atoms): 372 s on 8 vCPUs (AMD EPYC)."]}